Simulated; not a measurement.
{"formula": "TaRu3", "space_group": "R-3m", "property": "surface energy and work function", "of": {"face": "(0 0 0 1)", "termination": "3 Ru, with Ta at 0.08 Å beneath it as cut"}, "method": {"name": "r²SCAN on a slab", "program": "dft", "known_error": "In our r²SCAN tests, work functions were 0.2 eV too low on average and up to 0.7 (37 faces of 16 crystals), and five elements' mean surface energies within 21% of measurement; compounds' are untested."}, "notes": ["The surface stress is rough: in our test on one face of a metal, it went from 0.8 to 1.9 N/m with the mesh and the thickness.", "The cut breaks 22.8 Ru–Ru (2.68 Å) and 22.8 Ta–Ru (2.74 Å) bonds per nm², for the two new faces together.", "The slab is bare and stoichiometric. A learned potential (PET-OMat) chose its cut and starting positions, from which r²SCAN relaxed it. A reconstruction may have been missed, and no other thickness was tried.", "The values leave out spin–orbit coupling."], "structure": {"cell": {"a": 5.517, "c": 19.825}, "sites": [["Ta", "3a", 0, 0, 0], ["Ta", "6c", 0, 0, 0.2252], ["Ru", "9e", 0.5, 0, 0], ["Ru", "18h", 0.1665, 0.8335, 0.1124]], "relaxed_in": "r²SCAN", "starting_structure": "a calculated one from the Alexandria database", "slab": {"atoms": 24, "thickness_A": 13.2, "surface_cell": {"a": 5.52, "b": 5.52, "gamma": 120.0}}}, "values": {"surface_energy_J_per_m2": 2.56, "work_function_eV": 4.76, "tensile_surface_stress_averaged_over_directions_N_per_m": 3.8, "outer_atoms_move_out_from_slab_middle_A": {"Ru": -0.07}}, "ground_state": {"method": "r²SCAN", "program": "dft", "energy_above_hull_meV_per_atom": 67, "magnetic_order": "none"}, "run_times": {"this_property": ["The learned potential PET-OMat, first guess at the structure, which DFT may not use (12 atoms): 8 s on 4 vCPUs (AMD EPYC).", "The learned potential PET-OMat, screening and relaxations of candidate slabs, 3 runs (at most 112 atoms): from 60 s (1 face) to 3.0 min (13 faces) on 16 vCPUs (AMD EPYC), summing to 5.1 min.", "r²SCAN relaxation in a fixed cell, 4 runs (cell with vacuum): from 28 s (24 atoms, 49 k-points, 6 steps) to 4.5 min (72 atoms, 21 k-points, 9 steps) on 16 vCPUs, summing to 7.7 min.", "r²SCAN single point, 8 runs: from 14 s (12 atoms, 10×10×10 k-mesh) to 2.5 min (72 atoms, 40 k-points, cell with vacuum) on 16 vCPUs, summing to 11 min.", "Together these used 6.2 vCPU-hours.", "These runs were for 4 cuts of its faces together."]}}